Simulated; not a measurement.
{"formula": "Mg2CdO3", "space_group": "P-3m1", "property": "lattice thermal conductivity", "of": {"temperature_K": 600}, "method": {"name": "the phonons' Boltzmann equation with three-phonon, four-phonon and isotope scattering, and wave-like tunnelling between branches, on forces from r²SCAN", "program": "The DFT code, phono3py 4.13 and FourPhonon 1.3, with our own scripts for the force constants", "known_error": "In our test of r²SCAN near 300 K on 7 crystals with such strongly damped phonons, it was typically a factor of 1.4 from the measured value, and mostly too low."}, "notes": ["Mg and Cd are ordered here on sites with like surroundings, over which a real sample may mix them at random. The conductivity is the ordered model's. Scattering by disorder is left out, so the disordered alloy's may be several times lower, above all where it mixes unlike masses.", "The conductivity is a mean over directions, for the perfect lattice as it is at 0 K, whether or not that survives to this temperature.", "The force constants were fitted to the forces in 124 randomly displaced supercells, with Born charges found by perturbation theory with r²SCAN.", "The strongest bonds set the cubic forces' share, which says little of a loosely held atom.", "The carriers' medians are weighted by the heat that each mode carries, and that of the free path needn't be the product of the other two. These medians follow whichever modes still carry the heat, so more scattering can raise them.", "Branches are counted from the lowest at each wavevector.", "The phonons' mesh has 2,023 wavevectors, and a listed mode's share of the heat is that of all its equivalent wavevectors together. The modes nearest Γ also stand for the longer waves that the mesh misses, so their shares, and those of the lowest frequencies, depend on the mesh.", "Tunnelling between branches is in the conductivity, and is left out of the shares of the heat and of the medians.", "The grains' walls are taken to scatter every phonon. The values by axis within one grain have the bulk crystal's tunnelling.", "An element's sites are numbered in the order in which the structure lists them.", "Wavevectors q are in the reciprocal axes of the conventional cell.", "The remaining notes are on the crystal's structure and ground state.", "The gap in r²SCAN is typically 20 to 30% too narrow, by our tests."], "caution": "Some of these results are doubtful; see the notes after them.", "values": {"conductivity_W_per_m_K": 5.0, "conductivity_by_axis_W_per_m_K": {"a": 5.6, "b": 5.6, "c": 3.7}, "isotopically_pure_conductivity_W_per_m_K": 5.0, "conductivity_in_100_nm_grains_W_per_m_K": 4.1, "conductivity_by_axis_within_one_100_nm_grain_W_per_m_K": {"a": 4.9, "b": 4.9, "c": 2.4}, "frequency_below_which_heat_is_carried_in_100_nm_grains_cm-1": {"50%": 149, "90%": 364}, "percent_of_heat_by_the_lowest_three_branches_in_100_nm_grains": 51, "lattice_thermal_diffusivity_mm2_per_s": 1.3, "isochoric_heat_capacity_MJ_per_m3_K": 3.7, "heat_carriers": {"median_free_path_nm": 5.0, "median_speed_km_per_s": 3.6, "median_lifetime_ps": 2.3, "percent_of_heat_capacity_that_carries_half_the_heat": 2.4}, "frequency_below_which_heat_is_carried_cm-1": {"50%": 110, "90%": 344}, "percent_of_heat_by_frequency_cm-1": {"0 to 50": 19, "50 to 100": 28, "100 to 150": 12, "150 to 200": 8, "200 to 250": 7, "250 to 300": 10, "300 to 350": 6, "350 to 400": 4, "400 to 450": 2, "over 450": 3}, "percent_of_heat_by_branch": {"1": 12, "2": 23, "3": 24, "4": 7, "5": 7, "6": 4, "7 to 18": 22}, "modes_that_carry_the_most_heat": [{"branch": 3, "at": "q = (0, 0, 1/7)", "equivalent_wavevectors": 2, "frequency_cm-1": 47, "speed_km_per_s": 7.5, "lifetime_ps": 46, "percent_of_heat": 6.4}, {"branch": 2, "at": "q = (1/17, 0, 1/7)", "equivalent_wavevectors": 6, "frequency_cm-1": 41, "speed_km_per_s": 4.0, "lifetime_ps": 32, "percent_of_heat": 3.6}, {"branch": 3, "at": "q = (1/17, 0, 0)", "equivalent_wavevectors": 6, "frequency_cm-1": 51, "speed_km_per_s": 6.5, "lifetime_ps": 9.8, "percent_of_heat": 3.5}, {"branch": 1, "at": "q = (1/17, 0, 1/7)", "equivalent_wavevectors": 6, "frequency_cm-1": 39, "speed_km_per_s": 3.8, "lifetime_ps": 32, "percent_of_heat": 3.1}, {"branch": 3, "at": "q = (0, 1/17, 1/7)", "equivalent_wavevectors": 6, "frequency_cm-1": 66, "speed_km_per_s": 6.2, "lifetime_ps": 9.1, "percent_of_heat": 2.4}, {"branch": 2, "at": "q = (0, 1/17, 1/7)", "equivalent_wavevectors": 6, "frequency_cm-1": 41, "speed_km_per_s": 4.1, "lifetime_ps": 17, "percent_of_heat": 2.0}, {"branch": 2, "at": "q = (1/17, 0, 0)", "equivalent_wavevectors": 6, "frequency_cm-1": 30, "speed_km_per_s": 3.9, "lifetime_ps": 12, "percent_of_heat": 1.5}, {"branch": 2, "at": "q = (1/17, 1/17, 0)", "equivalent_wavevectors": 6, "frequency_cm-1": 52, "speed_km_per_s": 3.7, "lifetime_ps": 18, "percent_of_heat": 1.5}], "heat_capacity_weighted_anharmonic_linewidth_percent_of_frequency": 4.6, "cubic_forces_at_classical_thermal_displacements_percent_of_harmonic": 22, "four_phonon_percent_of_heat_carrying_phonons_scattering": 14, "tunnelling_percent_of_conductivity": 12}, "structure": {"cell": {"a": 3.08, "c": 7.702}, "sites": [["Mg", "2d", "1/3", "2/3", 0.344], ["Cd", "1a", 0, 0, 0], ["O", "1b", 0, 0, 0.5], ["O", "2d", "1/3", "2/3", 0.8055]], "relaxed_in": "r²SCAN", "starting_structure": "a calculated one from the Open Quantum Materials Database"}, "ground_state": {"method": "r²SCAN", "program": "dft", "energy_above_hull_meV_per_atom": 53, "magnetic_order": "none"}, "notes_on_the_results": {"notes": ["The conductivity would be 17% higher without four-phonon scattering, and 1% lower in the relaxation-time approximation.", "Our own correction for the longest sound waves, which phono3py's mesh samples poorly, gives 9% of the conductivity.", "Tunnelling isn't calculated again for the mean values without four-phonon scattering, with one isotope of each element and in grains, but is held at 0.58 W/(m K).", "By the fitted force constants, the lowest optical mode at Γ is 131 cm⁻¹, moving the atoms mostly perpendicular to c, with 44% of its kinetic energy on Cd, 36% on Mg and 20% on O (14% on O1); and the lowest mode of the waves that double the cell, at A, is 69 cm⁻¹, moving the atoms mostly perpendicular to c, with 89% of its kinetic energy on Cd.", "At 600 K its phonons are strongly damped. Heat then also shifts their frequencies, which is left out, and can change the value by a third or more.", "A separate calculation of its harmonic spectrum, by frozen waves, found no imaginary mode at its own wavevectors."]}, "run_times": {"this_property": ["Drawing of randomly displaced supercells: 1 s on 4 vCPUs (AMD EPYC).", "r²SCAN single point, 128 runs: from 6 s (18 atoms, 18 k-points) to 19 s (30 atoms, 24 k-points) on 4 vCPUs (AMD EPYC), summing to 21 min.", "r²SCAN DFPT permittivity and Born charges with their ground state (6 atoms, 243 k-points, further k-points of its own for the field's response): 16 s on 4 vCPUs (AMD EPYC).", "phono3py and FourPhonon, phonon Boltzmann transport with three-phonon scattering and randomly sampled four-phonon processes, after a fit of force constants to given forces (6 atoms, 2,023 three-phonon q-points): 2.4 min on 16 vCPUs (Intel Xeon).", "Together these used 2.0 vCPU-hours."]}}